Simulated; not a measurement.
{"title": "Co-reactant's ligand exchange, on hydroxylated wurtzite ZnO(0001), with 5.6 bridging OH per nm²: first SnMe(NMe₂)₃ binds at O–H and loses NMe₂ as HNMe₂; and in this step H₂O replaces the grafted group's NMe₂ with OH, releasing HNMe₂", "sort": "co-reactant's ligand exchange", "process": "Steps of this sort occur in a co-reactant's half-cycle of atomic layer deposition. These molecules and this surface are one of many combinations that were calculated for comparison, and need not be a working process.", "equation": "O–SnMe(NMe₂)₂* + H₂O → O–SnMe(NMe₂)(OH)* + HNMe₂", "notation": "A star marks what is bound to the surface. The atoms before a grafted atom count the surface's hydrogens that its ligands have taken, and it may be bonded to more. Me is methyl and NMe₂ is dimethylamido.", "surface": "hydroxylated wurtzite ZnO(0001), with 5.6 bridging OH per nm², carrying the product of O–H* + SnMe(NMe₂)₃ → O–SnMe(NMe₂)₂* + HNMe₂. As first prepared, its Sn atom was bonded to one O and one OH of the face's own", "molecules": ["SnMe(NMe₂)₃, tris(dimethylamido)(methyl)tin", "H₂O, water", "HNMe₂, dimethylamine"], "series": [{"series": "on several surfaces: first SnMe(NMe₂)₃ binds at X–H and loses NMe₂ as HNMe₂; and in this step H₂O replaces the grafted group's NMe₂ with OH, releasing HNMe₂", "what_changes": "the surface", "here": "hydroxylated wurtzite ZnO(0001), with 5.6 bridging OH per nm²"}, {"series": "on hydroxylated wurtzite ZnO(0001), with 5.6 bridging OH per nm²: first a precursor of Sn binds at O–H and loses NMe₂ as HNMe₂; and in this step H₂O replaces the grafted group's NMe₂ with OH, releasing HNMe₂", "what_changes": "the rest of the precursor", "here": "SnMe(NMe₂)₃"}], "method": {"slab": "The slab was cut from the bulk crystal, with 4 bilayers, of which the lowest 2 are held. It has one OH for every two top Zn, at places that were sought with the learned potential PET-MAD and ranked in r²SCAN+rVV10. Its back has H on half of the O, which fills its bands. The cell has r²SCAN+rVV10's own lattice constants. The slab is undoped, so the field of the crystal's spontaneous polarisation isn't screened by carriers. For this record DFT relaxed all but the 54 held atoms of the slab's 136 (SnZn₄₈C₅H₂₆N₂O₅₄), in a periodic cell of 11.17 by 11.17 Å at 120° (1.08 nm²) that is 30 Å high.", "dft": "Plane-wave PAW DFT in our DFT code, with a cutoff of 540 eV (around which the plane waves fade out), the Γ point alone, Gaussian smearing of 0.01 eV and a dipole correction. Each gas is one molecule in a box, at the same cutoff. Structures were converged on r²SCAN+rVV10's own forces, to 0.03 eV/Å unless a doubt says otherwise, by our optimiser, in which a learned potential only chooses the next point. Each energy is then a single point with a search for lower electronic states, magnetic ones included. The values in HSE06-D3(BJ), rev-vdW-DF2 and RPBE are such single points on r²SCAN+rVV10's structures, and not those methods' own minima or saddles. RPBE has no dispersion term, so can put a state that dispersion binds, as it does a large adsorbed molecule, far too high.", "search": "Paths were searched with the potential PET-MAD (PET-MAD-S 1.6, learned from r²SCAN without spin), with D3(BJ) added. From 6 choices of reacting atoms it relaxed 213 poses with the bonds half made, tried to climb from 32 of them to saddles, and drove the bonds from 20 other starts, and found 20 paths, repeats included. The choices were of these sorts: at the grafted Sn, with the molecule's hydrogen going straight to the NMe₂; at the grafted Sn, with the molecule's proton passed on by an OH bonded to three Zn; at the grafted Sn, with the molecule's proton passed on by an OH bonded to one Sn and one Zn. A second learned potential made 175 further searches for saddles and relaxed 200 poses of the adsorbed gas. The path that is given began as the second potential's proposal. 6 of the lowest paths were then tried in DFT. The record gives one that runs downhill from the gas if there is one, and otherwise the lowest, preferring those without side reactions. Each saddle has a negative curvature in DFT, and was followed down on both sides. A lower path, or another reaction altogether, may exist. Any barrier between the gas and the path's start wasn't searched for in DFT.", "zero_point_terms": "They are harmonic, from the vibrations of 13 atoms at and around the reacting bonds, with all the others held. Each is for r²SCAN+rVV10's own states, and needn't suit a method whose value is between others. None is given for a value whose free molecule isn't wholly among those atoms.", "warnings": "The optimiser's points go through the program's interface for dynamics, which can warn of a trajectory's energy whenever the search jumps to an unrelated structure. A real change of electronic state at a given structure shows against its single point, and is then listed as a doubt."}, "known_errors": ["This sort of step missed our check against measurements. Against 4 measured apparent activation energies, of silanes with silica's OH and of water with Al–CH₃, with zero-point terms added, r²SCAN+rVV10 was off by 0.27 eV on average (31% of their mean size), and too low in 2. On the same structures the error was 0.26 eV (30%) in HSE06-D3(BJ), 0.28 eV (33%) in rev-vdW-DF2, 0.48 eV (56%) in RPBE. Of 5 differences over 0.3 eV between those cases, r²SCAN+rVV10 had the right sign in 3, and was off by 0.45 eV (55%) on average. One reference was measured in supercritical CO₂, and one is our slope through two measured rates. No barrier of a metal precursor, or on a nitride, was checked. As a rough test of energies, one molecule's ligand exchanges in r²SCAN+rVV10 released this share of a whole cycle's measured heat, which includes the film's condensation: 72% for Al₂O₃.", "In 97 random steps of this kind, searched with one potential, a second search with twice the tries found a path more than 0.1 eV lower, or one with no barrier, in 16, where barriers averaged 0.9 eV. Three slower ones hadn't ended, and neither search can find a mechanism that wasn't among its routes.", "On our structures, mostly of non-metals, VASP's single points repeated 133 of r²SCAN+rVV10's barriers to 0.008 eV on average (1% of their mean size), and 159 reaction energies to 0.012 eV (1%). A finer k-mesh moved such values by under 0.01 eV on average (under 1%), and by 0.17 eV at most.", "Energies are electronic ones, extrapolated to no smearing, with no zero-point, thermal or entropy terms and no spin–orbit coupling. They hold for this slab and coverage, and the slab's size wasn't varied for this case."], "doubts": ["Some of these results are doubtful; see the notes after them."], "reacting_bonds": {"site_and_mechanism": "at the grafted Sn, with the molecule's proton passed on by an OH bonded to one Sn and one Zn", "bonds_to_form": ["Sn114–O137", "H138–O106", "H111–N120"], "bonds_to_break": ["O137–H138", "O106–H111"], "bonds_free_to_break_or_stay": ["Sn114–N120"]}, "outcome": "Three saddles were found on the path.", "values": [{"quantity": "barrier", "definition": "The energy of saddle 3 less that of intermediate 1. It's the path's largest rise from a minimum to a later saddle.", "eV": {"r²SCAN+rVV10": 1.15, "HSE06-D3(BJ)": 1.23, "rev-vdW-DF2": 1.32, "RPBE": 1.3}, "agreement": "The slab's 3 methods with dispersion span 0.17 eV, or 15% of r²SCAN+rVV10's value.", "zero_point_term_to_add_eV": {"r²SCAN+rVV10": -0.07}}, {"quantity": "saddle's energy from the gas", "definition": "The energy of saddle 3 less that of the reactants apart. It's negative where the saddle lies below the gas's level.", "eV": {"r²SCAN+rVV10": -0.61, "HSE06-D3(BJ)": -0.49, "rev-vdW-DF2": -0.46, "RPBE": -0.18}, "agreement": "The slab's 3 methods with dispersion agree on the sign, and span 0.15 eV, or 25% of r²SCAN+rVV10's value. RPBE, without dispersion, has the same sign as r²SCAN+rVV10.", "zero_point_term_to_add_eV": {"r²SCAN+rVV10": 0.12}}, {"quantity": "reverse barrier", "definition": "The energy of saddle 1 less that of intermediate 1. It's the largest such rise on the way back from the path's end.", "eV": {"r²SCAN+rVV10": 0.83, "HSE06-D3(BJ)": 0.82, "rev-vdW-DF2": 0.84, "RPBE": 0.83}, "agreement": "The slab's 3 methods with dispersion span 0.02 eV, or 2% of r²SCAN+rVV10's value.", "zero_point_term_to_add_eV": {"r²SCAN+rVV10": -0.15}}, {"quantity": "adsorption energy", "definition": "The energy of the path's start less that of the reactants apart. It's negative where the gas binds. The value includes a change of the surface's own, in which Zn93–O104 parted. Only places near the reacting sites were searched.", "eV": {"r²SCAN+rVV10": -1.34, "HSE06-D3(BJ)": -1.28, "rev-vdW-DF2": -1.22, "RPBE": -0.66}, "agreement": "The slab's 3 methods with dispersion agree on the sign, and span 0.12 eV, or 9% of r²SCAN+rVV10's value. RPBE, without dispersion, has the same sign as r²SCAN+rVV10.", "zero_point_term_to_add_eV": {"r²SCAN+rVV10": 0.13}}, {"quantity": "reaction energy", "definition": "The energy of the products apart less that of the reactants apart. It's negative where the step releases energy. The surface after was relaxed from this path's end, and may not be in its lowest form.", "eV": {"r²SCAN+rVV10": -0.78, "HSE06-D3(BJ)": -0.7, "rev-vdW-DF2": -0.7, "RPBE": -1.06}, "agreement": "The slab's 3 methods with dispersion agree on the sign, and span 0.08 eV, or 10% of r²SCAN+rVV10's value. RPBE, without dispersion, has the same sign as r²SCAN+rVV10."}, {"quantity": "reaction energy before anything leaves", "definition": "The energy of the path's end less that of the reactants apart.", "eV": {"r²SCAN+rVV10": -1.32, "HSE06-D3(BJ)": -1.22, "rev-vdW-DF2": -1.14, "RPBE": -0.83}, "agreement": "The slab's 3 methods with dispersion agree on the sign, and span 0.18 eV, or 14% of r²SCAN+rVV10's value. RPBE, without dispersion, has the same sign as r²SCAN+rVV10.", "zero_point_term_to_add_eV": {"r²SCAN+rVV10": 0.17}}, {"quantity": "desorption energy of what leaves", "definition": "The energy of the products apart less that of the path's end. It includes the surface's relaxation afterwards, and no barrier to it was searched for.", "eV": {"r²SCAN+rVV10": 0.54, "HSE06-D3(BJ)": 0.52, "rev-vdW-DF2": 0.44, "RPBE": -0.23}, "agreement": "The slab's 3 methods with dispersion agree on the sign, and span 0.10 eV, or 19% of r²SCAN+rVV10's value. RPBE, without dispersion, has the opposite sign to r²SCAN+rVV10."}], "rate_constants": {"about": "log₁₀ of rates in s⁻¹ over one saddle at one site, by harmonic transition-state theory. Each takes its method's energies, and r²SCAN+rVV10's quantum vibrations of the atoms that the zero-point terms cover, with those under 50 cm⁻¹ raised to that. The spread is that of the methods with dispersion. It isn't the whole error, since tunnelling, other paths, anharmonic motion and the other atoms' entropy are left out. None is given where a barrier is too low for the theory, or from a molecule that the method binds by under 3kT. They haven't been checked against measurements, and aren't rates of growth or etching.", "tables": [{"of": "From intermediate 1 over saddle 3.", "rates": [{"celsius": 100, "log10_per_second": {"r²SCAN+rVV10": -1.5, "HSE06-D3(BJ)": -2.6, "rev-vdW-DF2": -3.8, "RPBE": -3.5}, "spread_in_decades": 2.3}, {"celsius": 200, "log10_per_second": {"r²SCAN+rVV10": 1.7, "HSE06-D3(BJ)": 0.9, "rev-vdW-DF2": -0.1, "RPBE": 0.2}, "spread_in_decades": 1.8}, {"celsius": 300, "log10_per_second": {"r²SCAN+rVV10": 3.8, "HSE06-D3(BJ)": 3.1, "rev-vdW-DF2": 2.3, "RPBE": 2.5}, "spread_in_decades": 1.5}, {"celsius": 400, "log10_per_second": {"r²SCAN+rVV10": 5.3, "HSE06-D3(BJ)": 4.7, "rev-vdW-DF2": 4.1, "RPBE": 4.2}, "spread_in_decades": 1.2}]}, {"of": "Backwards from intermediate 1 over saddle 1. The molecule can desorb instead, so this doesn't rank gases by how readily they react.", "rates": [{"celsius": 100, "log10_per_second": {"r²SCAN+rVV10": 3.6, "HSE06-D3(BJ)": 3.8, "rev-vdW-DF2": 3.5, "RPBE": 3.7}, "spread_in_decades": 0.3}, {"celsius": 200, "log10_per_second": {"r²SCAN+rVV10": 5.6, "HSE06-D3(BJ)": 5.8, "rev-vdW-DF2": 5.5, "RPBE": 5.7}, "spread_in_decades": 0.3}, {"celsius": 300, "log10_per_second": {"r²SCAN+rVV10": 6.9, "HSE06-D3(BJ)": 7.0, "rev-vdW-DF2": 6.9, "RPBE": 7.0}, "spread_in_decades": 0.1}, {"celsius": 400, "log10_per_second": {"r²SCAN+rVV10": 7.9, "HSE06-D3(BJ)": 8.0, "rev-vdW-DF2": 7.8, "RPBE": 7.9}, "spread_in_decades": 0.2}]}]}, "notes": ["Where two minima follow each other on the path, the saddle between them wasn't located. They can differ in conformation or in bonding.", "A separate search over sites and conformers found no product of this equation alone that lies more than 0.05 eV below this path's."], "states": {"about": "All of these are r²SCAN+rVV10's, unless a key names another method. An atom's number is its place in the cell, and a bonded neighbour is any atom within about 1.3 times the sum of the covalent radii, which at a saddle can be a mere contact. Energies count from the surface before the step, with any arriving gas far away. An imaginary wavenumber is from DFT's curvature along a direction that the optimiser's model gave, so its size is a lower limit. Stiff vibrations are the harmonic ones above 1300 cm⁻¹, of the atoms around the reacting bonds alone. A slab's gap and edges are those of the whole thin slab at its k-points, surface states and underside included, so they aren't the material's own. Where a molecule has no bound empty level, its LUMO is a state of its box. The dipole is the whole cell's, and is positive where its positive end is on top.", "in_order": [{"state": "the surface before the step", "is": "a minimum", "lengths_Å": {"H111–N120": 2.49, "O106–H111": 0.96, "Sn114–N120": 2.18}, "stiff_vibrations_per_cm": [3774], "bonded_neighbours_Å": {"O106": "H111 0.96, Zn102 2.04, Sn114 2.11", "H111": "O106 0.96", "Sn114": "O103 1.95, O106 2.11, C115 2.16, N120 2.18, N129 2.26", "N120": "C119 1.45, C121 1.46, Sn114 2.18"}, "bader_charges_e": {"O106": -1.23, "H111": 0.56, "Sn114": 2.15, "N120": -1.17}, "gap_eV": {"r²SCAN+rVV10": 1.25, "HSE06-D3(BJ)": 2.28}, "band_edges_from_the_vacuum_eV": {"r²SCAN+rVV10": {"highest_filled": -4.63, "lowest_empty": -3.38}, "HSE06-D3(BJ)": {"highest_filled": -5.21, "lowest_empty": -2.92}}, "dipole_e_Å": -0.12}, {"state": "the arriving gas", "is": "a molecule of H₂O", "lengths_Å": {"O137–H138": 0.96}, "stiff_vibrations_per_cm": [1642, 3811, 3913], "bonded_neighbours_Å": {"O137": "H138 0.96, H139 0.96", "H138": "O137 0.96"}, "bader_charges_e": {"O137": -1.13, "H138": 0.57}, "homo_lumo_gap_eV": {"r²SCAN+rVV10": 7.22, "HSE06-D3(BJ)": 7.97}}, {"state": "the path's start", "is": "a minimum", "energy_eV": -1.34, "lengths_Å": {"Sn114–O137": 4.81, "H138–O106": 3.6, "H111–N120": 2.71, "O137–H138": 1.01, "O106–H111": 0.97, "Sn114–N120": 2.16}, "stiff_vibrations_per_cm": [1643, 2941, 3014, 3713], "bonded_neighbours_Å": {"O106": "H111 0.97, Zn102 2.02, Sn114 2.10", "H111": "O106 0.97", "Sn114": "O103 1.95, O106 2.10, C115 2.16, N120 2.16, N129 2.28", "N120": "C119 1.46, C121 1.46, Sn114 2.16", "O137": "H139 1.00, H138 1.01, Zn93 2.05", "H138": "O137 1.01"}, "bader_charges_e": {"O106": -1.25, "H111": 0.59, "Sn114": 2.16, "N120": -1.16, "O137": -1.28, "H138": 0.64, "sum over the atoms from the gas": 0.0}, "gap_eV": {"r²SCAN+rVV10": 1.13, "HSE06-D3(BJ)": 2.14}, "dipole_e_Å": -0.23, "other_bonds_since_the_reactants": "Zn93–O137 formed, and Zn93–O104 parted"}, {"state": "saddle 1", "is": "a saddle", "energy_eV": -0.92, "lengths_Å": {"Sn114–O137": 5.15, "H138–O106": 3.74, "H111–N120": 1.34, "O137–H138": 0.99, "O106–H111": 1.2, "Sn114–N120": 2.25}, "angles_deg": {"H138–O137–Sn114": 80, "N120–Sn114–O137": 37, "O137–H138–O106": 70, "H111–O106–H138": 41, "O106–H111–N120": 141, "Sn114–N120–H111": 70}, "imaginary_wavenumber_per_cm": 1080, "stiff_vibrations_per_cm": [1453, 1620, 1734, 3086, 3235], "bonded_neighbours_Å": {"O106": "H111 1.20, Zn102 1.92, Sn114 2.06", "H111": "O106 1.20, N120 1.34, Sn114 2.20", "Sn114": "O103 1.94, O106 2.06, C115 2.17, H111 2.20, N129 2.24, N120 2.25", "N120": "H111 1.34, C121 1.45, C119 1.45, Sn114 2.25", "O137": "H138 0.99, H139 1.00, Zn93 2.03", "H138": "O137 0.99"}, "bader_charges_e": {"O106": -1.27, "H111": 0.56, "Sn114": 2.15, "N120": -1.21, "O137": -1.26, "H138": 0.64}, "gap_eV": {"r²SCAN+rVV10": 1.27, "HSE06-D3(BJ)": 2.29}, "dipole_e_Å": -0.24, "other_bonds_since_the_reactants": "Zn93–O137 formed, and Zn93–O104 parted"}, {"state": "intermediate 1", "is": "a minimum", "energy_eV": -1.76, "lengths_Å": {"Sn114–O137": 5.03, "H138–O106": 3.93, "H111–N120": 1.02, "O137–H138": 0.99, "O106–H111": 2.85, "Sn114–N120": 2.41}, "stiff_vibrations_per_cm": [1434, 1595, 2998, 3343, 3437], "bonded_neighbours_Å": {"O106": "Zn102 1.90, Sn114 1.95", "H111": "N120 1.02", "Sn114": "O106 1.95, O103 1.96, C115 2.16, N129 2.25, N120 2.41", "N120": "H111 1.02, C121 1.47, C119 1.47, Sn114 2.41", "O137": "H138 0.99, H139 1.00, Zn93 2.02", "H138": "O137 0.99"}, "bader_charges_e": {"O106": -1.28, "H111": 0.38, "Sn114": 2.17, "N120": -1.08, "O137": -1.26, "H138": 0.63}, "gap_eV": {"r²SCAN+rVV10": 1.62, "HSE06-D3(BJ)": 2.75}, "dipole_e_Å": -0.21, "other_bonds_since_the_reactants": "Zn93–O137 formed, and Zn91–O105, Zn93–O104 and Zn96–O108 parted"}, {"state": "intermediate 2", "is": "a minimum", "energy_eV": -1.6, "lengths_Å": {"Sn114–O137": 4.3, "H138–O106": 1.5, "H111–N120": 1.02, "O137–H138": 1.04, "O106–H111": 3.12, "Sn114–N120": 2.45}, "other_bonds_since_the_reactants": "Zn93–O137 formed, and Zn91–O105, Zn93–O104 and Zn96–O108 parted"}, {"state": "saddle 2", "is": "a saddle", "energy_eV": -1.56, "lengths_Å": {"Sn114–O137": 4.18, "H138–O106": 1.22, "H111–N120": 1.02, "O137–H138": 1.2, "O106–H111": 3.12, "Sn114–N120": 2.43}, "angles_deg": {"H138–O137–Sn114": 7, "N120–Sn114–O137": 72, "O137–H138–O106": 162, "H111–O106–H138": 87, "O106–H111–N120": 79, "Sn114–N120–H111": 103}, "imaginary_wavenumber_per_cm": 482, "stiff_vibrations_per_cm": [1436, 1606, 3422, 3836], "bonded_neighbours_Å": {"O106": "H138 1.22, Zn102 1.97, Sn114 1.98", "H111": "N120 1.02", "Sn114": "O103 1.94, O106 1.98, C115 2.15, N129 2.24, N120 2.43", "N120": "H111 1.02, C119 1.47, C121 1.47, Sn114 2.43", "O137": "H139 0.96, H138 1.20, Zn93 2.00", "H138": "O137 1.20, O106 1.22"}, "bader_charges_e": {"O106": -1.31, "H111": 0.39, "Sn114": 2.17, "N120": -1.09, "O137": -1.25, "H138": 0.65}, "gap_eV": {"r²SCAN+rVV10": 1.66, "HSE06-D3(BJ)": 2.97}, "dipole_e_Å": 0.06, "other_bonds_since_the_reactants": "Zn93–O137 formed, and Zn91–O105, Zn93–O104 and Zn96–O108 parted"}, {"state": "intermediate 3", "is": "a minimum", "energy_eV": -1.72, "lengths_Å": {"Sn114–O137": 4.35, "H138–O106": 1.0, "H111–N120": 1.02, "O137–H138": 1.67, "O106–H111": 2.93, "Sn114–N120": 2.4}, "other_bonds_since_the_reactants": "Zn93–O137 and Zn99–O137 formed, and Zn93–O104 and Zn96–O108 parted"}, {"state": "intermediate 4", "is": "a minimum", "energy_eV": -0.62, "lengths_Å": {"Sn114–O137": 3.47, "H138–O106": 0.99, "H111–N120": 1.02, "O137–H138": 1.75, "O106–H111": 2.06, "Sn114–N120": 4.22}, "other_bonds_since_the_reactants": "Zn93–O137 and Zn102–O137 formed, and Zn102–O106 parted"}, {"state": "saddle 3", "is": "a saddle", "energy_eV": -0.61, "lengths_Å": {"Sn114–O137": 3.16, "H138–O106": 0.99, "H111–N120": 1.02, "O137–H138": 1.79, "O106–H111": 2.04, "Sn114–N120": 4.26}, "angles_deg": {"H138–O137–Sn114": 50, "N120–Sn114–O137": 85, "O137–H138–O106": 146, "H111–O106–H138": 103, "O106–H111–N120": 174, "Sn114–N120–H111": 29}, "imaginary_wavenumber_per_cm": 73, "stiff_vibrations_per_cm": [1537, 3337, 3416, 3775], "bonded_neighbours_Å": {"O106": "H138 0.99, Sn114 2.03, Zn94 2.26", "H111": "N120 1.02", "Sn114": "O103 1.92, O106 2.03, N129 2.11, C115 2.14", "N120": "H111 1.02, C119 1.45, C121 1.45", "O137": "H139 0.96, Zn102 2.04", "H138": "O106 0.99"}, "bader_charges_e": {"O106": -1.28, "H111": 0.4, "Sn114": 2.09, "N120": -1.07, "O137": -1.26, "H138": 0.62}, "gap_eV": {"r²SCAN+rVV10": 1.64, "HSE06-D3(BJ)": 2.95}, "dipole_e_Å": 0.15, "other_bonds_since_the_reactants": "Zn94–O106 and Zn102–O137 formed, and Zn102–O106 parted"}, {"state": "the path's end", "is": "a minimum", "energy_eV": -1.32, "lengths_Å": {"Sn114–O137": 2.12, "H138–O106": 0.98, "H111–N120": 1.02, "O137–H138": 2.39, "O106–H111": 2.06, "Sn114–N120": 4.43}, "stiff_vibrations_per_cm": [1527, 3438, 3473, 3734], "bonded_neighbours_Å": {"O106": "H138 0.98, Zn94 2.05, Sn114 2.14", "H111": "N120 1.02", "Sn114": "O103 1.96, O137 2.12, O106 2.14, C115 2.14, N129 2.19", "N120": "H111 1.02, C119 1.44, C121 1.45", "O137": "H139 0.97, Zn102 2.05, Sn114 2.12", "H138": "O106 0.98"}, "bader_charges_e": {"O106": -1.27, "H111": 0.39, "Sn114": 2.2, "N120": -1.06, "O137": -1.24, "H138": 0.6}, "gap_eV": {"r²SCAN+rVV10": 1.66, "HSE06-D3(BJ)": 2.8}, "dipole_e_Å": -0.21, "other_bonds_since_the_reactants": "Zn93–O107, Zn94–O106 and Zn102–O137 formed, and Zn94–O105 and Zn102–O106 parted"}, {"state": "the surface after the step", "is": "a minimum", "lengths_Å": {"Sn114–O137": 2.12, "H138–O106": 0.98, "O137–H138": 2.48}, "stiff_vibrations_per_cm": [3521, 3732], "bonded_neighbours_Å": {"O106": "H138 0.98, Zn94 2.04, Sn114 2.13", "Sn114": "O103 1.96, O137 2.12, O106 2.13, C115 2.14, N129 2.19", "O137": "H139 0.97, Zn102 2.05, Sn114 2.12", "H138": "O106 0.98"}, "bader_charges_e": {"O106": -1.27, "Sn114": 2.2, "O137": -1.24, "H138": 0.6}, "gap_eV": {"r²SCAN+rVV10": 1.65, "HSE06-D3(BJ)": 2.92}, "band_edges_from_the_vacuum_eV": {"r²SCAN+rVV10": {"highest_filled": -4.98, "lowest_empty": -3.33}, "HSE06-D3(BJ)": {"highest_filled": -5.81, "lowest_empty": -2.9}}, "dipole_e_Å": -0.09, "other_bonds_since_the_reactants": "Zn94–O106 and Zn102–O137 formed, and Zn94–O105 and Zn102–O106 parted"}, {"state": "the leaving gas", "is": "a molecule of C₂H₇N", "lengths_Å": {"H111–N120": 1.01}, "stiff_vibrations_per_cm": [1476, 3514], "bonded_neighbours_Å": {"H111": "N120 1.01", "N120": "H111 1.01, C119 1.45, C121 1.45"}, "bader_charges_e": {"H111": 0.34, "N120": -1.03}, "homo_lumo_gap_eV": {"r²SCAN+rVV10": 5.15, "HSE06-D3(BJ)": 5.6}}]}, "structures": {"about": "Positions in Å of the reacting groups and the atoms that hold them, with the vacuum along +z. The slab is periodic in its plane, so two bonded atoms may be printed a cell apart. The minima and saddles are r²SCAN+rVV10's.", "the path's start": "Zn93 -4.69 4.83 15.33; Zn94 0.79 4.65 15.35; Zn102 -1.99 6.47 15.33; O103 -1.21 9.82 17.16; O106 -1.83 6.37 17.34; H111 -2.68 6.03 17.63; Sn114 -1.41 8.22 18.25; C115 -0.90 8.22 20.36; C119 -4.20 7.59 19.33; N120 -3.56 8.48 18.37; C121 -3.78 9.85 18.83; H122 -3.86 7.74 20.37; H123 -4.04 6.54 19.08; H124 -5.29 7.75 19.34; H125 -4.85 10.03 19.03; H126 -3.27 10.08 19.78; H127 -3.43 10.57 18.08; N129 0.72 7.72 17.59; O137 -4.65 4.78 17.38; H138 -5.32 5.52 17.46; H139 -5.17 3.92 17.46", "saddle 1": "Zn93 -4.68 4.83 15.38; Zn94 0.77 4.65 15.37; Zn102 -1.96 6.50 15.46; O103 -1.65 9.83 17.34; O106 -1.74 6.59 17.37; H111 -2.71 6.77 18.04; Sn114 -1.15 8.28 18.40; C115 -0.46 8.78 20.39; C119 -3.06 6.59 20.28; N120 -3.12 7.45 19.11; C121 -4.24 8.37 19.17; H122 -2.96 7.16 21.21; H123 -2.21 5.91 20.19; H124 -3.97 5.98 20.36; H125 -5.19 7.83 19.25; H126 -4.17 9.04 20.04; H127 -4.26 8.99 18.26; N129 0.91 7.92 17.58; O137 -4.72 4.70 17.40; H138 -5.30 5.49 17.53; H139 -5.28 3.88 17.48", "saddle 2": "Zn93 -4.69 4.80 15.54; Zn94 0.74 4.64 15.42; Zn102 -1.97 6.51 15.34; O103 -1.62 9.82 17.29; O106 -1.97 6.50 17.31; H111 -4.19 8.63 17.85; Sn114 -1.42 8.15 18.25; C115 -1.07 7.89 20.36; C119 -4.44 7.49 19.51; N120 -3.76 8.55 18.77; C121 -3.92 9.86 19.41; H122 -3.93 7.34 20.46; H123 -4.41 6.57 18.92; H124 -5.49 7.74 19.71; H125 -4.98 10.12 19.51; H126 -3.47 9.84 20.40; H127 -3.42 10.61 18.80; N129 0.72 7.93 17.60; O137 -3.59 4.74 17.20; H138 -2.85 5.66 17.43; H139 -4.05 4.34 17.94", "saddle 3": "Zn93 -4.76 4.88 15.64; Zn94 0.74 4.75 15.53; Zn102 -2.10 6.37 15.32; O103 -2.07 8.75 17.32; O106 -0.16 5.81 17.32; H111 0.99 4.71 18.61; Sn114 -0.77 7.58 18.10; C115 -0.94 7.16 20.19; C119 2.75 3.72 18.52; N120 1.63 4.26 19.26; C121 0.92 3.22 19.98; H122 3.51 3.34 19.22; H123 3.23 4.51 17.92; H124 2.48 2.89 17.84; H125 0.65 2.35 19.36; H126 1.55 2.84 20.80; H127 0.01 3.63 20.43; N129 1.09 8.39 17.54; O137 -2.76 5.39 16.99; H138 -1.01 5.30 17.30; H139 -3.36 5.96 17.50", "the path's end": "Zn93 -4.89 4.84 15.54; Zn94 0.83 4.87 15.45; Zn102 -2.04 6.34 15.26; O103 -1.86 8.88 17.40; O106 0.17 5.58 17.26; H111 1.18 4.57 18.74; Sn114 -0.86 7.31 18.00; C115 -0.83 6.95 20.11; C119 2.87 3.51 18.53; N120 1.79 4.02 19.34; C121 1.03 2.95 19.97; H122 3.61 3.00 19.16; H123 3.37 4.33 18.01; H124 2.54 2.77 17.77; H125 0.71 2.17 19.25; H126 1.64 2.46 20.73; H127 0.15 3.36 20.46; N129 1.06 8.23 17.50; O137 -2.42 6.07 17.26; H138 -0.40 4.79 17.39; H139 -3.25 6.54 17.38"}, "notes_on_the_results": {"doubts": ["As the surface before the step was relaxed, Zn93–O104 formed, so it may differ from its description.", "The search met a form of the surface 0.20 eV below the one that it began from, and energies count from the lower. A state that doesn't share that form may be too high by about as much.", "Intermediate 4 lies 1.10 eV above intermediate 3. No path up to it was converged, so a higher saddle may lie there.", "One of the potential's lowest adsorbed complexes reacted as DFT relaxed it, by this step or another, so there may be a way with no barrier, or a deeper well before the saddle.", "The barrier counts from intermediate 1, in which a bond has already changed, and which lies 0.41 eV below the whole adsorbed gas."]}, "run_times": ["search for the lowest product with the learned potential PET-MAD and D3(BJ), 2 runs (139 to 146 atoms): 573 to 998 s each on 16 vCPUs (AMD EPYC).", "first guesses at the step's saddles with the learned potential PET-MAD and D3(BJ), 2 runs (139 to 146 atoms): 683 to 803 s each on 16 vCPUs (AMD EPYC).", "relaxations with a learned potential, and not DFT, 3 runs (129 to 139 atoms): 48 to 65 s each on one shared H100.", "checks of the proposed structures with the learned potential PET-MAD and D3(BJ), 3 runs (139 to 146 atoms): 60 to 596 s each on 8 vCPUs (AMD EPYC, Intel Xeon).", "r²SCAN+rVV10 relaxation in our DFT code, with the learned potential PET-MAD choosing the steps, 13 runs (114 to 139 atoms): 33 to 184 s each on 16 vCPUs (AMD EPYC, Intel Xeon).", "r²SCAN+rVV10 single point in our DFT code, with a search for lower electronic states, 22 runs (114 to 139 atoms): 41 to 205 s each on 16 vCPUs (AMD EPYC, AMD EPYC 9755, Intel Xeon, Intel Xeon 6975P-C).", "r²SCAN+rVV10 relaxation of a molecule in our DFT code, with the learned potential PET-MAD choosing the steps (32 atoms): 41 s on 16 vCPUs (Intel Xeon).", "r²SCAN+rVV10 single point of a molecule in our DFT code, with a search for lower electronic states (32 atoms): 67 s on 16 vCPUs (Intel Xeon).", "search for the step's paths with the learned potential PET-MAD and D3(BJ) (139 atoms): 6,124 s on 16 vCPUs (AMD EPYC).", "searches for saddles and their ends with a learned potential, and not DFT, 3 runs (139 atoms): 42 to 481 s each on one shared H100.", "turning groups about their bonds, with no energies: 3 s on 4 vCPUs (Intel Xeon).", "r²SCAN+rVV10 relaxation of a molecule in our DFT code, with the learned potential PET-MAD choosing the steps, 3 runs (3 to 10 atoms): 12 to 26 s each on 8 vCPUs (AMD EPYC).", "r²SCAN+rVV10 single point of a molecule in our DFT code, with a search for lower electronic states, 3 runs (3 to 10 atoms): 15 to 27 s each on 8 vCPUs (AMD EPYC, AMD EPYC 9755).", "r²SCAN+rVV10 search for saddles and their ends in our DFT code, with the learned potential PET-MAD choosing the steps (139 atoms): 4,618 s on 16 vCPUs (Intel Xeon).", "rev-vdW-DF2 single point of a molecule in our DFT code, with a search for lower electronic states, 2 runs (3 to 10 atoms): 11 to 24 s each on 8 vCPUs (AMD EPYC, AMD EPYC 9755).", "RPBE single point of a molecule in our DFT code, with a search for lower electronic states, 2 runs (3 to 10 atoms): 6 to 8 s each on 8 vCPUs (AMD EPYC, AMD EPYC 9755).", "HSE06-D3(BJ) single point of a molecule in our DFT code, with a search for lower electronic states, 2 runs (3 to 10 atoms): 12 to 19 s each on 8 vCPUs (AMD EPYC, AMD EPYC 9755).", "rev-vdW-DF2 single point in our DFT code, with a search for lower electronic states (136 atoms): 77 s on 16 vCPUs (AMD EPYC 9755).", "RPBE single point in our DFT code, with a search for lower electronic states (136 atoms): 30 s on 16 vCPUs (AMD EPYC).", "HSE06-D3(BJ) single point in our DFT code, with a search for lower electronic states (136 atoms): 22 s on one H100.", "rev-vdW-DF2 single points on 7 structures in our DFT code, with a search for lower electronic states (139 atoms): 500 s on 16 vCPUs (AMD EPYC).", "RPBE single points on 7 structures in our DFT code, with a search for lower electronic states (139 atoms): 410 s on 16 vCPUs (Intel Xeon).", "HSE06-D3(BJ) single points on 7 structures in our DFT code, with a search for lower electronic states (139 atoms): 103 s on one H100.", "r²SCAN+rVV10 force constants by finite differences in our DFT code, 8 runs (129 to 139 atoms): 440 to 2,040 s each on 16 vCPUs (AMD EPYC, AMD EPYC 9755, Intel Xeon).", "r²SCAN+rVV10 force constants by finite differences in our DFT code, 2 runs (3 to 10 atoms): 35 to 94 s each on 8 vCPUs (AMD EPYC, AMD EPYC 9755)."]}